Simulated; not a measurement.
{"formula": "ScAuAs2", "space_group": "P4/nmm", "property": "relaxed structure and formation energy", "method": {"name": "r²SCAN", "program": "dft", "known_error": "On compounds other than oxides and halides in our tests, it missed measured formation enthalpies by 0.06 eV per atom and volumes by 1.6% on average. Its competing phases and elements may have used any of our builds. Put on one zero, their energies agreed within 0.13 meV per atom in nine of ten, but about one magnetic run in fifty ended in another state."}, "notes": ["The values with spin–orbit coupling rest on a further run, with no atom moved. All the others leave it out.", "The hull is built from a list of measured and predicted phases of these elements, in the same method. Most of those were relaxed by a learned potential and then loosely by DFT, which in a few left the potential's cell as it was.", "In our tests the cohesive energies of 22 transition metals missed by 0.4 eV per atom on average, and a compound carries its elements' errors in proportion.", "The states at the Fermi level are averaged over about 0.1 eV.", "A label such as As1 counts that element's sites, in the structure's order.", "The formation energy is relative to hcp Sc (ferromagnetic in r²SCAN, unlike the real metal; the moments lower that metal by about 40 meV per Sc atom), fcc Au and black As (not its usual form).", "Our list of phases has no other structure of this formula, so none was compared."], "caution": "Some of these results are doubtful; see the notes after them.", "structure": {"origin_choice": 2, "cell": {"a": 3.875, "c": 9.96}, "sites": [["Sc", "2c", 0.25, 0.25, 0.2771], ["Au", "2a", 0.75, 0.25, 0], ["As", "2b", 0.75, 0.25, 0.5], ["As", "2c", 0.25, 0.25, 0.7952]], "relaxed_in": "r²SCAN", "before_relaxation": {"source": "a guess, made by putting other elements into a known structure and scaling its cell", "space_group": "P4/nmm", "origin_choice": 2, "cell": {"a": 3.898, "c": 9.907}, "sites": [["Sc", "2c", 0.25, 0.25, 0.2624], ["Au", "2a", 0.75, 0.25, 0], ["As", "2b", 0.75, 0.25, 0.5], ["As", "2c", 0.25, 0.25, 0.8391]]}}, "values": {"formation_energy_eV_per_atom": -0.648, "energy_above_hull_meV_per_atom": 169, "cohesive_energy_eV_per_atom": 3.95, "band_gap_eV": 0.0, "states_at_fermi_level_per_eV_per_atom": 0.33, "unenhanced_sommerfeld_coefficient_mJ_per_K2_per_mol_of_atoms": 0.77, "density_g_per_cm3": 8.7, "volume_Å3_per_atom": 18.7, "magnetic_order": "none", "formation_energy_with_spin_orbit_eV_per_atom": -0.651, "band_gap_with_spin_orbit_eV": 0.0, "states_at_fermi_level_with_spin_orbit_per_eV_per_atom": 0.32, "dimensions_of_bonding": 3, "is_polar": false, "nearest_neighbours_Å": {"As–As": 2.74, "Au–Au": 2.74, "Au–As": 2.81, "Sc–As": 2.83}, "neighbours": {"Sc": "8 As (4 at 2.83 and 4 at 2.95 Å) and 4 Au at 3.37 Å", "Au": "4 Au at 2.74 Å, 4 As at 2.81 Å and 4 Sc at 3.37 Å", "As1": "4 As at 2.74 Å and 4 Sc at 2.95 Å", "As2": "4 Au at 2.81 Å and 4 Sc at 2.83 Å"}, "shortest_distances_of_other_pairs_Å": {"Sc–Sc": 3.88}, "lowest_mixture_of_other_formulas": [{"formula": "ScAs", "space_group": "Fm-3m", "share_of_atoms": 0.5, "formation_energy_eV_per_atom": -1.593, "structure_is_from": "the Materials Project"}, {"formula": "Au2As3", "space_group": "C2/m", "share_of_atoms": 0.417, "formation_energy_eV_per_atom": -0.048, "structure_is_by_analogy": true}, {"formula": "Au", "share_of_atoms": 0.083}], "energy_above_that_mixture_meV_per_atom": 169}, "notes_on_the_results": {"notes": ["DFT reaches this structure both by itself and after a learned potential has taken the relaxation's first steps. No distortion of lower symmetry was looked for, except any that an order of spins or orbitals brings, so the crystal may be unstable against one.", "The crystal's relaxation moved far from the starting structure.", "Through its 8 As, Sc shares faces with 4 Sc, edges with 4 Sc and 4 Au, and corners with 4 Sc and 8 Au. Through its 4 As, Au shares edges with 4 Sc and 4 Au, and corners with 8 Sc and 4 Au (Au–As–Au 87°).", "No lower state came from starting with parallel spins."]}, "run_times": {"relaxation_and_ground_state": ["The learned potential PET-MAD, first guess at the structure, which DFT may not use (8 atoms): 12 s on 4 vCPUs (AMD EPYC).", "r²SCAN single point, 6 runs (8 atoms): from 10 s (72 k-points, spin-polarised) to 18 s (588 k-points) on 4 vCPUs (AMD EPYC), summing to 82 s.", "r²SCAN relaxation, 2 runs (8 atoms): 15 s (100 k-points, 6 steps) and 21 s (256 k-points, 5 steps) on 4 vCPUs (AMD EPYC).", "r²SCAN single point with band energies (8 atoms, 294 k-points, bands at 156 k-points): 19 s on 4 vCPUs (AMD EPYC).", "r²SCAN single point with density of states (8 atoms, 128 k-points, 1,024-point k-mesh for the density of states): 18 s on 4 vCPUs (AMD EPYC).", "r²SCAN+SOC single point with density of states (8 atoms, 128 k-points, 1,024-point k-mesh for the density of states): 21 s on 16 vCPUs (AMD EPYC).", "Together these used 17 vCPU-minutes."]}}